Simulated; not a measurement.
{"formula": "Rb5PdAs2", "space_group": "P6_3/mmc", "property": "band gap", "method": {"name": "HSE06, without phonons or spin–orbit coupling", "program": "dft", "known_error": "In our tests HSE06 closed several narrow gaps, of up to 0.3 eV, and an optical one of 0.75 eV. A zero can also be false where the real crystal has a lower symmetry."}, "notes": ["The remaining notes are on the crystal's structure and ground state.", "r²SCAN+rVV10 can give a metal moments that are too large, or that the real one lacks, and can choose the wrong order."], "caution": "The crystal's structure or ground state is in some doubt; see the notes after the results.", "structure": {"cell": {"a": 5.881, "c": 19.706}, "sites": [["Rb", "2c", "1/3", "2/3", 0.25], ["Rb", "4e", 0, 0, 0.1544], ["Rb", "4f", "1/3", "2/3", 0.0502], ["Pd", "2d", "1/3", "2/3", 0.75], ["As", "4f", "1/3", "2/3", 0.6268]], "relaxed_in": "r²SCAN+rVV10", "starting_structure": "a calculated one, made by putting other elements into a structure from the Materials Project or the Crystallography Open Database and relaxing it with the learned potential PET-OMat"}, "values": {"band_gap_eV": 0.0, "sizes_of_the_largest_moments_within_atomic_spheres_μB": {"Pd": 0.27, "As": 0.14}}, "ground_state": {"method": "r²SCAN+rVV10", "program": "dft", "energy_above_hull_meV_per_atom": 6, "band_gap_eV": 0.0, "magnetic_order": "antiferromagnetic", "kind_of_order_is_decided_in_this_method": false}, "notes_on_the_results": {"notes": ["The valence and conduction bands overlap, by at least 0.18 eV.", "The remaining notes are on the crystal's structure and ground state.", "The magnetic order is undecided, since the lowest states are too close to rank with confidence."]}, "run_times": {"this_property": ["HSE06 single point with band energies (16 atoms, 50 k-points, bands at 5 k-points, spin-polarised): 2.0 min on 32 vCPUs (AMD EPYC)."]}}